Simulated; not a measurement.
{"formula": "Zr10Al3Sb3", "space_group": "P-62m", "property": "plasma frequency and Fermi velocity", "method": {"name": "r²SCAN", "program": "The DFT code and BoltzTraP2 26.3.1", "known_error": "In our tests on 28 metals, its plasma frequencies missed the measured ones by 13% in the median and were mostly too high, most of all in the magnets Fe and FeSn, at 1.7 and 2.6 times the measured."}, "notes": ["BoltzTraP2 interpolated the bands from 70 irreducible k-points. The sums over the Fermi surface are at 300 K, without spin–orbit coupling. The plasma frequency is Drude's, unscreened. All electrons are taken to have one mean free path λ, which isn't calculated. Correlations that make electrons heavier are left out."], "values": {"plasma_frequency_eV": 2.42, "rms_fermi_velocity_1e5_m_per_s": 3.36, "resistivity_times_mean_free_path_1e-16_ohm_m2": 29.3, "lowest_plasma_frequency_eV": 2.16, "highest_plasma_frequency_eV": 2.87, "resistivity_times_mean_free_path_along_best_axis_1e-16_ohm_m2": 21.9, "resistivity_times_mean_free_path_along_worst_axis_1e-16_ohm_m2": 35.3}, "structure": {"cell": {"a": 8.374, "c": 5.714}, "sites": [["Zr", "3f", 0.2498, 0, 0], ["Zr", "3g", 0.7547, 0, 0.5], ["Zr", "4h", "1/3", "2/3", 0.2432], ["Al", "3f", 0.611, 0, 0], ["Sb", "3g", 0.3961, 0, 0.5]], "relaxed_in": "r²SCAN", "starting_structure": "a calculated one from the Materials Project"}, "ground_state": {"method": "r²SCAN", "program": "dft", "energy_above_hull_meV_per_atom": 29, "magnetic_order": "none"}, "notes_on_the_results": {"notes": ["The plasma frequency is 2.16 eV in the ab plane and 2.87 along c, with a root mean square of 2.42. On their own k-mesh, these sums have 0.43 states per eV and atom at the Fermi level.", "The resistivity times λ is 35.3 × 10⁻¹⁶ Ω m² in the ab plane and 21.9 along c, with a harmonic mean of 29.3.", "The remaining notes are on the crystal's structure and ground state.", "An estimate puts this formula's other structure higher. It rests on a stored DFT result in the DFT code's r²SCAN+rVV10, shifted by a fit to the scale of the DFT code's r²SCAN. Only the shift depends on a structure that a learned potential relaxed."]}, "run_times": {"this_property": ["r²SCAN single point with band energies, 3 runs (16 atoms, 175 k-points): from 6 s (bands at 35 k-points) to 93 s (bands at 320 k-points) on 16 vCPUs, summing to 2.0 min.", "BoltzTraP2, band interpolation and Boltzmann transport, 2 runs (16 atoms, 8 bands): 3 s (35 irreducible k-points) and 3 s (70 irreducible k-points) on 4 vCPUs (Intel Xeon).", "Together these used 33 vCPU-minutes."]}}